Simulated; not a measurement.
{"formula": "Rb2CaHgF6", "space_group": "Fm-3m", "property": "electric field gradients and quadrupole couplings", "method": {"name": "r²SCAN", "program": "dft", "known_error": "In our tests on 74 crystals, 83 quadrupole couplings of various elements lay typically 10% from the measured ones, and within 25% four times in five, though small ones can be far off."}, "notes": ["The gradients are for atoms at rest. Vzz is the tensor's principal value of largest size.", "Spin–orbit coupling is left out, which can move the gradients at and beside Hg. In our tests it moved some heavy elements' by next to nothing, and Bi's in Bi₂Se₃ by over half.", "The remaining notes are on the crystal's structure and ground state.", "The gap of a halide in r²SCAN is typically 25 to 35% too narrow, by our tests.", "With spin–orbit coupling a gap in r²SCAN is usually too narrow, so it needn't be nearer the real one than the gap without."], "values": {"sites": {"Rb": {"Vzz_1e21_V_per_m2": 0.0}, "Ca": {"Vzz_1e21_V_per_m2": 0.0}, "Hg": {"Vzz_1e21_V_per_m2": 0.0}, "F": {"Vzz_1e21_V_per_m2": 5.6, "asymmetry": 0.0, "Vzz_axis": "along ⟨100⟩ (along its bonds to Ca and Hg)"}}}, "structure": {"cell": {"a": 8.989}, "sites": [["Rb", "8c", 0.25, 0.25, 0.25], ["Ca", "4a", 0, 0, 0], ["Hg", "4b", 0.5, 0.5, 0.5], ["F", "24e", 0.2461, 0, 0]], "relaxed_in": "r²SCAN", "starting_structure": "a calculated one from the Alexandria database"}, "ground_state": {"method": "r²SCAN", "program": "dft", "energy_above_hull_meV_per_atom": 8, "magnetic_order": "none"}, "notes_on_the_results": {"notes": ["Among the atoms of F, Vzz lies along 3 different directions.", "By Löwdin's projections, F's p orbital along the axis of Vzz holds 1.85 electrons, and the two across it 1.94 each on average. These counts move charge from anions to cations, so they compare only between sites with like neighbours, and to about 0.03 electron. In our tests an imbalance of under 0.2 electron followed the gradient poorly."]}, "run_times": {"this_property": ["r²SCAN single point with electric field gradients (10 atoms, 6×6×6 k-mesh): 7 s on 4 vCPUs (Intel Xeon).", "r²SCAN single point (10 atoms, 6×6×6 k-mesh): 7 s on 4 vCPUs (Intel Xeon).", "Together these used 56 vCPU-seconds."]}}